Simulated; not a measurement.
{"molecule": "RhBr", "what": "How rhodium monobromide ionises, takes up an electron and breaks into ions, in the gas", "formula": "BrRh", "about": "Each species is calculated as one molecule in vacuum, in its lowest form found. Molecules are chosen to fill series, and some have never been made.", "series": ["The ions of MBr, in the gas", "The ions of RhX, in the gas", "The ions of RhClₙBr, in the gas", "The ions of RhBrₙ, in the gas", "The ions of RhBr(CO)ₙ, in the gas", "Ions by the loss of Br from MBr, in the gas", "Ions by the loss of X from RhX, in the gas", "Ions by the loss of Br from RhClₙBr, in the gas", "Ions by the loss of Br from RhBrₙ, in the gas", "Ions by the loss of Br from RhBr(CO)ₙ, in the gas"], "method": {"program": "PySCF 2.15.1, with density fitting. Our own code converges most of its orbitals, by direct minimisation, moves the atoms, and does some of its sums in a faster order.", "structures": "Relaxed in ωB97X-D3(BJ) and def2-TZVP (def2-SVP on C and H past 12 atoms), with core potentials beyond Kr, and with diffuse s and p functions for an anion. Differences of its forces gave the harmonic vibrations. Hirshfeld's charges and spins rest on spherical, spin-restricted Hartree–Fock atoms in their ground configurations, with fractional fillings.", "search": "A neutral's shapes, conformers and spins were searched with the learned potential OrbMol-v2, and then with DFT. Each ion was relaxed in its likely spins, first in def2-SVP, from the neutral's structure, from forms that the potential proposed and, with up to 8 atoms, from stretched and bent ones. It's the lowest form that any start reached, even if its bonds changed. Other isomers weren't searched for, and may lie lower.", "energies": "Differences of single points on those structures, with all electrons and scalar relativity (X2C), in x2c-TZVPPall with diffuse s, p and d functions (on H, x2c-TZVPall with a diffuse s). Each electronic state is the lowest found in ωB97X-D3(BJ), and the other methods start from it. Open shells are unrestricted, and so is a singlet where that was found to lower it. The main method is ωB97M-V, whose VV10 term is added after convergence, and B2GP-PLYP is a double hybrid. Each species has the spin that is lowest in ωB97M-V, unless all three other functionals put another lower. PBE0, and r²SCAN more so, tend to spread a hole or an extra electron too widely, which makes such ions too stable. An anion counts only if it holds its electron, in ωB97M-V and at its own structure, since the energy of one that doesn't depends on the basis.", "CCSD(T)": "On BHandHLYP's determinant of the same state, in x2c-QZVPPall with diffuse s to f functions (on H, x2c-TZVPPall with diffuse s and p). The empty orbitals are cut to the natural ones with fillings over about 10⁻⁴, and MP2 adds the rest. The valence is correlated, with the outer core of groups 1 to 12 and the filled d shell of groups 13 and 14. It isn't extrapolated to a complete basis.", "shared_terms": "Every method's value includes the same spin–orbit shift, from two-component X2C with Boettger's screening, in a split-valence basis, with 30% exact and 70% non-collinear Slater exchange, whose spin part is scaled where a transition metal's spin would otherwise change. In tests that scaling itself lowered a state by up to 0.14 eV (2% of an ionisation energy), and which states had it isn't recorded. The shift can also miss much of a degenerate level's lowering, which matters most in small radicals of heavy metals. Adiabatic values and thresholds are for 0 K, with the same unscaled zero-point energies. Vertical ones have none. An affinity is positive where the anion lies below the neutral.", "neutrals_whose_search_was_refined_in_PBE0-D3(BJ)_in_dft": ["RhBr"]}, "checks_against_measurements": ["On 24 measured vertical ionisation energies of transition metals' compounds (d⁰ and d¹⁰ halides and oxides, metallocenes and two carbonyls), ωB97M-V is off by a mean of 0.22 eV (2.3%), which passes the limit of 5% that was set beforehand, as do its trends. It had no case like this one, so this counts as unchecked.", "On 23 measured adiabatic ionisation energies of transition metals' compounds (small oxides, carbonyls, Cp compounds and three monofluorides), ωB97M-V is off by a mean of 0.22 eV (2.9%), which passes the limit of 5% that was set beforehand, as do its trends. It had no case like this one, so this counts as unchecked.", "On 36 measured adiabatic electron affinities of transition metals' compounds (mostly oxides and carbonyls, with only two halides), ωB97M-V is off by a mean of 0.20 eV (9.8%), which passes the limit of 12% that was set beforehand, as do its trends. It had no case like this one, so this counts as unchecked.", "On 14 measured vertical detachment energies (two thirds of them of metal halides' closed-shell anions), ωB97M-V is off by a mean of 0.13 eV (2.7%), but that is too few to judge. It gave no value for 1 more. Its mean signed error is -2.0%, and its largest is 0.22 eV. Its differences between related molecules are 17% off, and 5 of the 5 that are clearly not zero have the right sign. The other methods' mean errors are PBE0-D3(BJ) 11.1% on 14, r²SCAN-D4 15.0% on 14, B2GP-PLYP-D3(BJ) 5.4% on 14, CCSD(T) 1.2% on 14.", "On 16 measured thresholds of dissociative ionisation (of halomethanes, three hydrides and three carbonyls), ωB97M-V is off by a mean of 0.25 eV (2.1%), which passes the limit of 3% that was set beforehand, as do its trends. It had no case like this one, so this counts as unchecked.", "Vertical affinities and the other thresholds have no check of their own."], "check_of_the_search": "120 of these molecules, of up to 25 atoms, were drawn at random and calculated again from other starts, with twice the search. Of 63 main-group ones, 59 kept their ionisation energies and adiabatic affinity within 0.05 eV (about 0.5% of an ionisation energy), and in 1 a value changed by over 0.2 eV or only one search found the ion. Of 57 with a transition metal, 54 kept their ionisation energies and adiabatic affinity within 0.05 eV (about 0.5% of an ionisation energy), and in none a value changed by over 0.2 eV or only one search found the ion.", "check_in_a_second_code": "Psi4 1.11 repeated ωB97M-V's single points for 56 small molecules drawn at random, from its own first guess and with no search for the electronic state. Of 99 adiabatic ionisation energies and affinities, 88 agree within 0.02 eV (about 0.2% of an ionisation energy, or 1% of an affinity), and 9 differ by over 0.1 eV. In 8 of those Psi4's total energies are the higher, as they would be if it stopped in a higher state. The median difference is 0.3 meV. ", "doubts": ["One determinant may give only part of the spin–orbit lowering of the free Rh, so thresholds that produce it may be too high.", "One determinant may give only part of the spin–orbit lowering of the free Rh⁺, so thresholds that produce it may be too high.", "One determinant may give only part of the spin–orbit lowering of the free Rh⁻, so thresholds that produce it may be too high.", "Some of these results are doubtful; see the notes after them."], "ionisation": {"vertical_ionisation_energy": {"eV": {"ωB97M-V": 8.8, "PBE0-D3(BJ)": 8.69, "r²SCAN-D4": 8.59, "B2GP-PLYP-D3(BJ)": 8.83, "CCSD(T)": 8.78}, "agreement": "They agree on its sign, and span 0.24 eV (3% of ωB97M-V's).", "of_which_eV": {"spin–orbit": -0.16}}, "adiabatic_ionisation_energy": {"eV": {"ωB97M-V": 8.78, "PBE0-D3(BJ)": 8.65, "r²SCAN-D4": 8.55, "B2GP-PLYP-D3(BJ)": 8.74, "CCSD(T)": 8.72}, "agreement": "They agree on its sign, and span 0.23 eV (3% of ωB97M-V's).", "of_which_eV": {"zero-point": 0.0, "spin–orbit": -0.16}}, "the_ion's_relaxation_from_the_neutral's_structure_in_ωB97M-V_eV": -0.03, "the_orbital_that_is_emptied_in_ωB97M-V": {"percent_on": {"Br 4p": 68, "Rh 4d": 30}, "rms_radius_Å": 1.7, "without_that_electron_it_is_a": "quartet"}}, "attachment": {"vertical_electron_affinity": {"eV": {"ωB97M-V": 1.52, "PBE0-D3(BJ)": 1.48, "r²SCAN-D4": 1.61, "B2GP-PLYP-D3(BJ)": 1.6, "CCSD(T)": 1.57}, "agreement": "They agree on its sign, and span 0.13 eV (9% of ωB97M-V's).", "of_which_eV": {"spin–orbit": 0.0}}, "adiabatic_electron_affinity": {"eV": {"ωB97M-V": 1.59, "PBE0-D3(BJ)": 1.55, "r²SCAN-D4": 1.68, "B2GP-PLYP-D3(BJ)": 1.67, "CCSD(T)": 1.64}, "agreement": "They agree on its sign, and span 0.13 eV (8% of ωB97M-V's).", "of_which_eV": {"zero-point": 0.0, "spin–orbit": 0.07}}, "anion's_vertical_detachment_energy": {"eV": {"ωB97M-V": 1.59, "PBE0-D3(BJ)": 1.55, "r²SCAN-D4": 1.69, "B2GP-PLYP-D3(BJ)": 1.67, "CCSD(T)": 1.64}, "agreement": "They agree on its sign, and span 0.14 eV (9% of ωB97M-V's).", "of_which_eV": {"spin–orbit": 0.07}}, "the_ion's_relaxation_from_the_neutral's_structure_in_ωB97M-V_eV": 0.0, "the_extra_electron's_orbital_in_the_relaxed_anion_in_ωB97M-V": {"percent_on": {"Rh 4d": 50, "Rh 5s": 47}, "rms_radius_Å": 1.8, "without_that_electron_it_is_a": "triplet"}}, "breaking": {"a_threshold_is": "The least energy that an electron has to bring, for two parts at rest in their lowest forms. An ion can appear later than that, since no barrier or rate of breaking is calculated, and attachment happens only at the molecule's resonances, which aren't calculated either. A negative threshold means that the step gives out energy. To break a bond into neutrals or an ion pair, an electron usually has to excite the molecule first, which can take several eV more than the energy given. Only the breaks that are listed were calculated, and another, such as one within a ligand or the loss of H2 or HX, may need less.", "breaks": [{"parts": [{"species": "Rh", "name": "rhodium atom", "spins": {"Rh": "quartet", "Rh⁺": "triplet", "Rh⁻": "triplet"}, "in_ωB97M-V_eV": {"adiabatic ionisation energy": 7.11, "adiabatic electron affinity": 1.0}}, {"species": "Br", "name": "bromine atom", "spins": {"Br": "doublet", "Br⁺": "triplet", "Br⁻": "singlet"}, "in_ωB97M-V_eV": {"adiabatic ionisation energy": 11.71, "adiabatic electron affinity": 3.23}}], "thresholds": [{"bond dissociation energy at 0 K": "RhBr → Rh + Br", "eV": {"ωB97M-V": 3.2, "PBE0-D3(BJ)": 3.09, "r²SCAN-D4": 3.15, "B2GP-PLYP-D3(BJ)": 3.06, "CCSD(T)": 3.03}, "agreement": "They agree on its sign, and span 0.17 eV (5% of ωB97M-V's).", "of_which_eV": {"zero-point": -0.02, "spin–orbit": -0.15}}, {"dissociative ionisation": "e⁻ + RhBr → Rh⁺ + Br + 2 e⁻", "eV": {"ωB97M-V": 10.31, "PBE0-D3(BJ)": 10.62, "r²SCAN-D4": 10.86, "B2GP-PLYP-D3(BJ)": 10.46, "CCSD(T)": 10.46}, "agreement": "They agree on its sign, and span 0.55 eV (5% of ωB97M-V's).", "of_which_eV": {"zero-point": -0.02, "spin–orbit": -0.15}, "dissociation_energy_of_RhBr⁺_into_these_in_ωB97M-V_eV": 1.53}, {"dissociative ionisation": "e⁻ + RhBr → Rh + Br⁺ + 2 e⁻", "eV": {"ωB97M-V": 14.91, "PBE0-D3(BJ)": 14.84, "r²SCAN-D4": 14.96, "B2GP-PLYP-D3(BJ)": 14.73, "CCSD(T)": 14.7}, "agreement": "They agree on its sign, and span 0.26 eV (2% of ωB97M-V's).", "of_which_eV": {"zero-point": -0.02, "spin–orbit": -0.2}, "dissociation_energy_of_RhBr⁺_into_these_in_ωB97M-V_eV": 6.13}, {"dissociative attachment": "e⁻ + RhBr → Rh⁻ + Br", "eV": {"ωB97M-V": 2.2, "PBE0-D3(BJ)": 2.18, "r²SCAN-D4": 2.14, "B2GP-PLYP-D3(BJ)": 2.09, "CCSD(T)": 1.89}, "agreement": "They agree on its sign, and span 0.31 eV (14% of ωB97M-V's).", "of_which_eV": {"zero-point": -0.02, "spin–orbit": -0.16}, "dissociation_energy_of_RhBr⁻_into_these_in_ωB97M-V_eV": 3.79}, {"dissociative attachment": "e⁻ + RhBr → Rh + Br⁻", "eV": {"ωB97M-V": -0.03, "PBE0-D3(BJ)": -0.17, "r²SCAN-D4": -0.18, "B2GP-PLYP-D3(BJ)": -0.17, "CCSD(T)": -0.23}, "agreement": "They leave its sign open, as one is within 0.05 eV of zero, and span 0.20 eV.", "of_which_eV": {"zero-point": -0.02, "spin–orbit": 0.01}, "dissociation_energy_of_RhBr⁻_into_these_in_ωB97M-V_eV": 1.57}, {"ion pair": "e⁻ + RhBr → Rh⁺ + Br⁻ + e⁻", "eV": {"ωB97M-V": 7.08, "PBE0-D3(BJ)": 7.36, "r²SCAN-D4": 7.53, "B2GP-PLYP-D3(BJ)": 7.23, "CCSD(T)": 7.2}, "agreement": "They agree on its sign, and span 0.45 eV (6% of ωB97M-V's).", "of_which_eV": {"zero-point": -0.02, "spin–orbit": 0.0}}]}], "notes": ["In ωB97M-V the lowest dissociative ionisation here is e⁻ + RhBr → Rh⁺ + Br + 2 e⁻, at 10.31 eV. It's the lowest in the other methods too.", "In ωB97M-V the lowest dissociative attachment here is e⁻ + RhBr → Rh + Br⁻, at -0.03 eV. It's the lowest in the other methods too."]}, "structures": [{"species": "RhBr", "spin": "triplet", "⟨S²⟩_in_ωB97M-V": 2.0, "spins_relaxed": ["singlet", "triplet"], "electronic_energies_of_other_low_spins_over_this_one_eV": {"singlet": {"ωB97M-V": 0.28, "PBE0-D3(BJ)": 0.32, "r²SCAN-D4": 0.38, "B2GP-PLYP-D3(BJ)": 0.36, "note": "This is a mixture of spins (⟨S²⟩ is 0.90 in ωB97M-V), so the pure singlet's gap may differ much. It's probably about twice as large."}}, "in_ωB97X-D3(BJ)": {"parts": [{"part": "Rh", "count": 1, "Hirshfeld_charge_e": 0.37, "Hirshfeld_spin": 1.94}, {"part": "Br", "count": 1, "distances_Å": {"Rh–Br": 2.395}, "Hirshfeld_charge_e": -0.37, "Hirshfeld_spin": 0.06}], "zero_point_energy_eV": 0.016, "harmonic_wavenumbers_cm⁻¹": "262", "atoms_Å": "Rh 0.000 0.000 0.000; Br -1.431 -1.853 -0.503"}}, {"species": "RhBr⁺", "spin": "quartet", "⟨S²⟩_in_ωB97M-V": 3.76, "spins_relaxed": ["doublet", "quartet", "sextet"], "electronic_energies_of_other_low_spins_over_this_one_eV": {"doublet": {"ωB97M-V": 0.27, "PBE0-D3(BJ)": 0.35, "r²SCAN-D4": 0.35, "B2GP-PLYP-D3(BJ)": 0.37, "note": "This is a mixture of spins (⟨S²⟩ is 1.76 in ωB97M-V), so the pure doublet's gap may differ much."}}, "starts_relaxed": {"by DFT": 9}, "in_ωB97X-D3(BJ)": {"parts": [{"part": "Rh", "count": 1, "Hirshfeld_charge_e": 0.84, "Hirshfeld_spin": 2.3}, {"part": "Br", "count": 1, "distances_Å": {"Rh–Br": 2.311}, "Hirshfeld_charge_e": 0.16, "Hirshfeld_spin": 0.7}], "zero_point_energy_eV": 0.017, "harmonic_wavenumbers_cm⁻¹": "281", "atoms_Å": "Rh 0.000 0.000 0.000; Br -1.406 -1.771 -0.479"}}, {"species": "RhBr⁻", "spin": "doublet", "⟨S²⟩_in_ωB97M-V": 0.86, "spins_relaxed": ["doublet", "quartet"], "electronic_energies_of_other_low_spins_over_this_one_eV": {"quartet": {"ωB97M-V": 0.25, "PBE0-D3(BJ)": 0.06, "r²SCAN-D4": 0.07, "B2GP-PLYP-D3(BJ)": 0.2}}, "starts_relaxed": {"by DFT": 8}, "in_ωB97X-D3(BJ)": {"parts": [{"part": "Rh", "count": 1, "Hirshfeld_charge_e": -0.45, "Hirshfeld_spin": 0.98}, {"part": "Br", "count": 1, "distances_Å": {"Rh–Br": 2.433}, "Hirshfeld_charge_e": -0.55, "Hirshfeld_spin": 0.02}], "zero_point_energy_eV": 0.012, "harmonic_wavenumbers_cm⁻¹": "202", "atoms_Å": "Rh 0.000 0.000 0.000; Br -1.414 -1.921 -0.477"}}], "notes_on_the_results": {"doubts": ["The spin–orbit shift, which is only rough for a transition metal's ions, is 0.20 eV for e⁻ + RhBr → Rh + Br⁺ + 2 e⁻ (and over 0.1 eV for the adiabatic ionisation energy, the vertical ionisation energy and 3 more thresholds).", "In the reference determinant of CCSD(T), RhBr⁻ is a mixture of spins (⟨S²⟩ is 1.49, against 0.75 for a pure doublet), which makes CCSD(T) less sure.", "The doublet of Rh lies too close to its quartet to be sure of its spin.", "In the reference determinant of CCSD(T), RhBr⁻ at the neutral's structure is a mixture of spins (⟨S²⟩ is 1.46, against 0.75 for a pure doublet), which makes CCSD(T) less sure."]}, "run_times": ["ωB97X-D3(BJ) relaxations of a neutral species, with its vibrations, and its single points in four functionals and with spin–orbit coupling, and its ions at that structure, its Hartree–Fock orbitals and its dipole in small fields, in PySCF, 3 runs (1 to 2 atoms): 18 to 488 s each on 4 vCPUs (AMD EPYC).", "CCSD(T) in a quadruple-zeta basis, in PySCF, 3 runs (2 atoms): 110 to 366 s each on 8 vCPUs (AMD EPYC).", "ωB97X-D3(BJ) relaxations of a cation, with its vibrations, and its single points in four functionals and with spin–orbit coupling, in PySCF, 3 runs (1 to 2 atoms): 17 to 317 s each on 4 vCPUs (AMD EPYC).", "ωB97X-D3(BJ) relaxations of an anion, with its vibrations, and its single points in four functionals and with spin–orbit coupling, in PySCF, 3 runs (1 to 2 atoms): 22 to 442 s each on 4 vCPUs (AMD EPYC, Intel Xeon).", "CCSD(T) in a quadruple-zeta basis, in PySCF, 6 runs (1 atoms): 13 to 63 s each on 4 vCPUs (AMD EPYC)."]}